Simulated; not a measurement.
{"formula": "NaPb2YBr8", "space_group": "P2/m", "property": "refractive index and optical absorption", "method": {"name": "r²SCAN+rVV10 by independent particles, moved to HSE06's gap, without excitons, local fields, phonons or spin–orbit coupling", "program": "dft", "known_error": "In our tests on 54 crystals with direct gaps over 1.2 eV, it missed the refractive index measured below the gap by 3% on average, while Abbe numbers were about a quarter too high, and absorption near the edge was often only half the measured."}, "notes": ["If p, d or f levels of Pb form a band edge, spin–orbit coupling mixes them, which can brighten a weak or forbidden transition, though not one that parity forbids, and can shrink the spread between polarisations.", "The onsets share the error of HSE06's gap. In our tests on ten halides of Tl or Pb, HSE06 without spin–orbit coupling missed the measured gap by 0.3 eV on average, either way.", "In our tests on five halides of Tl or Pb, HSE06's gap with the coupling was 0.4 to 1.0 eV narrower than the measured one.", "Coordinates of k are in the reciprocal axes of the conventional cell.", "The remaining notes are on the crystal's structure and ground state.", "The gap of a halide in r²SCAN+rVV10 is typically 25 to 35% too narrow, by our tests.", "With spin–orbit coupling a gap in r²SCAN+rVV10 is usually too narrow, so it needn't be nearer the real one than the gap without."], "caution": "Some of these results are doubtful; see the notes after them.", "values": {"refractive_index_at_long_wavelengths": 2.01, "electronic_permittivity": 4.06, "refractive_index_at_589_nm": 2.09, "refractive_index_at_589_nm_by_polarisation": {"at 36° from c": 2.08, "at 37° from a": 2.1, "along b": 2.1}, "birefringence_at_long_wavelengths": 0.02, "birefringence_at_589_nm": 0.02, "abbe_number": 18, "onset_of_direct_absorption_at_1_per_μm_eV": 4.06, "onset_above_band_gap_eV": 0.02, "onset_of_direct_absorption_at_10_per_μm_eV": 4.36, "direct_absorption_at_589_nm_per_μm": 0, "efficiency_of_an_ideal_solar_cell_0.5_μm_thick_by_direct_absorption_percent": 0.0}, "structure": {"cell": {"a": 6.629, "b": 8.679, "c": 7.053, "beta": 90.45}, "sites": [["Na", "1a", 0, 0, 0], ["Pb", "2l", 0.5, 0.2445, 0.5], ["Y", "1b", 0, 0.5, 0], ["Br", "2m", 0.2472, 0, 0.6556], ["Br", "2n", 0.225, 0.5, 0.6657], ["Br", "4o", 0.2429, 0.2625, 0.1425]], "relaxed_in": "r²SCAN+rVV10", "starting_structure": "a calculated one from the Alexandria database"}, "ground_state": {"method": "r²SCAN+rVV10", "program": "dft", "energy_above_hull_meV_per_atom": 35, "magnetic_order": "none"}, "notes_on_the_results": {"notes": ["Every transition is moved up by 0.50 eV, which makes the least direct gap 4.04 eV, as in HSE06. That is also its band gap.", "The transition across r²SCAN+rVV10's least direct gap, at a point near k = (0.5, 0.33, 0), is weak: its Kane energy 2|p|²/m is 0.85 eV, as a mean over polarisations. The first transition at that point whose mean Kane energy is 1 eV or more lies 0.20 eV higher.", "Some polarisation reaches 1 per μm at 4.04 eV, and at 4.50 eV all of them do, a spread of 0.46 eV. The first polarisation lies at 28° from c and the last along b, 90° apart.", "Up to 11 eV, the mean ε₂, smoothed by 0.1 eV, has a peak of 7.9 at 5.8 eV.", "Spin–orbit coupling, which is left out, narrows the least direct gap by 0.72 eV, and may move the onsets by as much."]}, "run_times": {"this_property": ["HSE06 single point with band energies (12 atoms, 16 k-points, bands at 7 k-points): 15 s on 16 vCPUs (Intel Xeon).", "r²SCAN+rVV10 single point with independent-particle optics (12 atoms, 48 k-points, 24-point k-mesh for the optics, 127 bands, k·p interpolation between the k-points): 87 s on 4 vCPUs (Intel Xeon).", "r²SCAN+rVV10 single point with independent-particle optics (12 atoms, 48 k-points, 1 k-point for the optics, 38 empty bands): 39 s on 4 vCPUs (Intel Xeon).", "Together these used 12 vCPU-minutes."]}}